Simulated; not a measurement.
{"material": "Pt(001) on MgWO₄(−111) (wolframite structure)", "family": "metal films on oxides and halides", "design": {"metal": "Pt(001)", "substrate": "MgWO4(-111)"}, "interface": "Pt(001) on MgWO₄(−111) (wolframite structure)", "metal_structure": "fcc", "model": "A clean film on a clean face, at 0 K. It is strained to a common cell with at least six of its atoms to a layer, and never to a smaller one or a multiple of that, even where the two lattices match, so it usually meets the face at many different sites. The work of adhesion is the work to part them, or twice the metal's surface energy if that is less. The contact angle follows from it by the Young–Dupré equation.", "method": "r²SCAN+rVV10 with PAW at 450 eV, in the DFT code. The learned potential PET-MAD searched for the face's reconstruction and the film's placing, and DFT relaxed the lowest that it found, with the ceramic's lower half held and the film's outer layers rigid. There is no dipole correction. Each material's crystal and surface energy, and an insulator's band edges, were calculated once beforehand, and aren't among this design's timed runs.", "check_against_measurements": {"summary": "The work of adhesion was compared with published wetting, mostly read at second hand (Harding 1970, Ogino 1973, Li 1992, Gladkikh 2015, and others). Nearly all is of liquid drops, whose works were divided by 0.78, the median ratio of the liquids' measured tensions to the calculated surface energies. On 46 pairs, changes were 0.73 J/m² off, against 0.84 for predicting none, but changes of substrate alone were no better than predicting none, and Fe, Co and Ni on silica came out about 1 J/m² too low. So the least change is supported only for a change of metal. A single contact angle, fitted to all pairs, does better, at 0.60. Pairs that reacted in the laboratory were left out, though some are allowed here, such as Ti on MgO. The angle was not scored, and the height and the barrier are unchecked. Three pairs that were found later, on Y₂O₃ and BaTiO₃, were missed by 0.4 to 0.6 J/m², and leave those figures nearly as they are. Only 16 of the listed crystals were compared, so the rest are unchecked, as are films of Sb, Bi and compounds.", "properties": {"work of adhesion": {"bar": "missed, with an error in a change of 0.73 J/m² where at most 0.45 was allowed, and 73% of signs right where 80% were needed", "least_change_taken_as_resolved": "0.8 J/m²"}}, "failed": {"a work of adhesion's change between two substrates": "an error in a change of 0.68 J/m², against a bar of 0.45 and 0.60 for predicting no change"}}, "warnings": ["There is no Hubbard U, and no spin unless the metal is a magnet, so electrons that pass to the oxide's cations are poorly described."], "work_of_adhesion_J_per_m2": 0.91, "work_to_part_J_per_m2": 0.91, "work_to_part_before_sides_relax_J_per_m2": 1.49, "work_to_part_by_PET_MAD_J_per_m2": 0.31, "given_back_as_sides_relax_J_per_m2": {"film": 0.12, "ceramic": 0.46}, "contact_angle_degrees": 130, "metal_surface_energy_J_per_m2": 2.5, "ceramic_surface_energy_mean_of_both_faces_J_per_m2": 1.1, "first_layer_above_highest_ceramic_atom_angstrom": 1.87, "first_layer_to_nearest_ceramic_atom": {"Pt–O": {"least_angstrom": 2.03, "mean_angstrom": 2.65, "film_atoms": 18, "film_atoms_near_the_least": 6, "near_means_within_angstrom": 0.35}, "Pt–Mg": {"least_angstrom": 3.0, "mean_angstrom": 3.6, "film_atoms": 18, "film_atoms_near_the_least": 7, "near_means_within_angstrom": 0.35}, "Pt–W": {"least_angstrom": 2.61, "mean_angstrom": 3.52, "film_atoms": 18, "film_atoms_near_the_least": 2, "near_means_within_angstrom": 0.35}}, "in_the_top_angstrom_of_a_cell_of_the_bare_face": "5 O and 1 Mg", "area_angstrom2": 133.7, "film_principal_strains": [0.0102, -0.0459], "angle_as_laid_between_film_shortest_in_plane_bond_and_face_shortest_repeat_degrees": 15.5, "k_mesh": [4, 2, 1], "electron_barrier_with_HSE06_edges_eV": 1.58, "ceramic_HSE06_gap_on_its_mesh_eV": 4.88, "barrier_range_over_the_middle_atoms_eV": 1.23, "barrier_definition": "The bulk's HSE06 conduction edge, lined up on the electrostatic potential at the slab's middle atoms, less the slab's r²SCAN+rVV10 Fermi level. The range is the span of those atoms' line-ups. That span is between single sites of a thin, relaxed slab, and isn't the mean's error. In 173 test designs the innermost atoms alone moved the mean by at most about 0.25 eV.", "bulk_HSE06_and_r2SCAN_edges_seconds_on_16_CPUs": 31, "crystals": ["MgWO₄ is indexed in P2/c, with a = 4.668 Å, b = 5.663 Å, c = 4.911 Å, β = 90.5°, as DFT relaxed it. It started from the Crystallography Open Database's entry 9013903, which PET-MAD relaxed first."], "structure_relaxed_by_PET_MAD": {"cell_angstrom": [[-3.546, 6.604, 0.0], [-16.698, -6.604, 0.0], [0.0, 0.0, 26.996]], "elements": ["O", "O", "O", "O", "O", "O", "O", "O", "O", "Mg", "Mg", "Mg", "W", "W", "W", "O", "O", "O", "O", "O", "O", "W", "W", "W", "Mg", "Mg", "Mg", "O", "O", "O", "O", "O", "O", "O", "O", "O", "O", "O", "O", "O", "O", "O", "O", "O", "O", "Mg", "Mg", "Mg", "W", "W", "W", "O", "O", "O", "O", "O", "O", "W", "W", "W", "Mg", "Mg", "Mg", "O", "O", "O", "O", "O", "O", "O", "O", "O", "O", "O", "O", "O", "O", "O", "O", "O", "O", "Mg", "Mg", "Mg", "W", "W", "W", "O", "O", "O", "O", "O", "O", "W", "W", "W", "Mg", "Mg", "Mg", "O", "O", "O", "O", "O", "O", "O", "O", "O", "Pt", "Pt", "Pt", "Pt", "Pt", "Pt", "Pt", "Pt", "Pt", "Pt", "Pt", "Pt", "Pt", "Pt", "Pt", "Pt", "Pt", "Pt", "Pt", "Pt", "Pt", "Pt", "Pt", "Pt", "Pt", "Pt", "Pt", "Pt", "Pt", "Pt", "Pt", "Pt", "Pt", "Pt", "Pt", "Pt", "Pt", "Pt", "Pt", "Pt", "Pt", "Pt", "Pt", "Pt", "Pt", "Pt", "Pt", "Pt", "Pt", "Pt", "Pt", "Pt", "Pt", "Pt", "Pt", "Pt", "Pt", "Pt", "Pt", "Pt", "Pt", "Pt", "Pt", "Pt", "Pt", "Pt", "Pt", "Pt", "Pt", "Pt", "Pt", "Pt"], "positions_angstrom": [[-4.333, 5.964, 5.558], [-14.283, -0.64, 5.558], [-7.535, -0.64, 5.558], [-4.978, -0.761, 5.5], [-18.474, -0.761, 5.5], [-11.726, -0.761, 5.5], [-9.316, 1.388, 5.835], [-2.568, 1.388, 5.835], [-16.064, 1.388, 5.835], [-11.248, 1.281, 6.33], [-4.5, 1.281, 6.33], [-14.45, -5.323, 6.33], [-6.016, -1.809, 6.505], [-2.814, 4.795, 6.505], [-12.764, -1.809, 6.505], [-6.49, 1.796, 6.384], [-16.44, -4.808, 6.384], [-13.238, 1.796, 6.384], [-10.918, 3.505, 6.311], [-4.17, 3.505, 6.311], [-14.12, -3.099, 6.311], [-7.949, 0.702, 6.677], [-1.201, 0.702, 6.677], [-14.696, 0.702, 6.677], [-6.141, 3.83, 6.902], [-16.091, -2.774, 6.902], [-9.344, -2.774, 6.902], [-8.216, 3.82, 7.237], [-18.166, -2.784, 7.237], [-11.418, -2.784, 7.237], [-2.468, -0.82, 7.54], [-15.963, -0.82, 7.54], [-9.216, -0.82, 7.54], [-6.461, -0.695, 7.842], [-3.259, 5.909, 7.842], [-13.209, -0.695, 7.842], [-10.97, 1.098, 8.379], [-4.222, 1.098, 8.379], [-14.172, -5.506, 8.379], [-8.28, 1.204, 8.526], [-1.533, 1.204, 8.526], [-15.028, 1.204, 8.526], [-5.964, 3.157, 8.833], [-15.914, -3.447, 8.833], [-9.166, -3.447, 8.833], [-7.978, 3.1, 9.286], [-17.928, -3.504, 9.286], [-11.18, -3.504, 9.286], [-2.831, -0.259, 9.321], [-16.327, -0.259, 9.321], [-9.579, -0.259, 9.321], [-9.992, 3.527, 9.45], [-3.245, 3.527, 9.45], [-13.194, -3.077, 9.45], [-4.191, -1.393, 9.581], [-17.686, -1.393, 9.581], [-10.939, -1.393, 9.581], [-11.347, 2.38, 9.714], [-4.593, 2.383, 9.699], [-14.552, -4.222, 9.716], [-6.211, -0.996, 9.836], [-19.71, -0.981, 9.822], [-12.964, -0.989, 9.815], [-5.042, 5.566, 10.239], [-14.99, -1.03, 10.241], [-8.254, -1.037, 10.256], [-12.755, 0.937, 10.465], [-5.972, 0.912, 10.459], [-15.965, -5.66, 10.454], [-10.038, 1.022, 10.671], [-3.251, 1.031, 10.653], [-16.77, 1.028, 10.663], [-7.713, 2.867, 11.318], [-17.684, -3.694, 11.319], [-10.994, -3.681, 11.291], [-11.791, 2.931, 11.499], [-4.982, 2.931, 11.456], [-14.987, -3.648, 11.475], [-6.048, -1.779, 11.96], [-2.819, 4.93, 11.863], [-12.747, -1.627, 11.83], [-4.89, 4.836, 12.182], [-14.805, -1.746, 12.187], [-8.082, -1.747, 12.242], [-6.335, 1.431, 12.241], [-16.338, -5.161, 12.242], [-13.116, 1.431, 12.253], [-6.862, 5.24, 12.544], [-16.766, -1.364, 12.578], [-10.058, -1.366, 12.664], [-7.737, 0.322, 12.563], [-1.025, 0.314, 12.575], [-14.54, 0.352, 12.561], [-8.204, 3.987, 12.729], [-18.191, -2.541, 12.7], [-11.481, -2.585, 12.679], [-9.78, 0.722, 12.713], [-3.01, 0.766, 12.687], [-16.539, 0.773, 12.717], [-11.785, 0.693, 13.148], [-4.968, 0.688, 13.049], [-14.949, -5.886, 13.027], [-9.185, 2.506, 13.504], [-2.609, 2.67, 13.399], [-12.729, -3.843, 13.359], [-6.499, 2.847, 13.474], [-16.679, -3.839, 13.566], [-9.971, -3.848, 13.503], [-12.35, 8.331, 15.401], [-10.698, 4.941, 15.507], [-11.474, 2.389, 15.642], [-13.238, 5.798, 15.464], [-14.114, 3.251, 15.448], [-14.975, 0.553, 15.54], [-15.882, 6.362, 15.37], [-16.794, 3.792, 15.146], [-17.603, 1.144, 15.576], [-18.445, -1.447, 15.293], [-19.365, 4.602, 15.523], [-20.223, 1.93, 15.497], [-21.056, -0.653, 15.47], [-22.32, -3.034, 15.264], [-23.253, 2.807, 15.381], [-23.677, 0.151, 15.572], [-8.115, 4.387, 15.406], [-9.685, 7.434, 15.578], [-7.05, 2.584, 17.5], [-8.814, 5.88, 17.558], [-9.684, 3.312, 17.52], [-11.514, 6.692, 17.438], [-12.341, 4.071, 17.542], [-13.224, 1.435, 17.508], [-14.137, 7.32, 17.529], [-14.943, 4.735, 17.449], [-15.847, 2.214, 17.484], [-16.687, -0.402, 17.539], [-17.511, 5.402, 17.342], [-18.477, 2.92, 17.51], [-19.386, 0.355, 17.478], [-20.194, -2.229, 17.476], [-21.137, 3.659, 17.478], [-21.996, 1.111, 17.475], [-22.815, -1.523, 17.481], [-24.638, 1.866, 17.486], [-12.321, 8.259, 19.533], [-10.548, 4.957, 19.533], [-11.418, 2.389, 19.533], [-13.191, 5.691, 19.533], [-14.062, 3.123, 19.533], [-14.932, 0.554, 19.533], [-15.834, 6.425, 19.533], [-16.705, 3.856, 19.533], [-17.575, 1.288, 19.533], [-18.446, -1.28, 19.533], [-19.348, 4.59, 19.533], [-20.218, 2.022, 19.533], [-21.089, -0.546, 19.533], [-21.959, -3.114, 19.533], [-22.862, 2.756, 19.533], [-23.732, 0.188, 19.533], [-7.905, 4.223, 19.533], [-9.678, 7.525, 19.533], [-7.018, 2.572, 21.496], [-8.791, 5.874, 21.496], [-9.661, 3.306, 21.496], [-11.434, 6.608, 21.496], [-12.305, 4.04, 21.496], [-13.175, 1.472, 21.496], [-14.078, 7.342, 21.496], [-14.948, 4.774, 21.496], [-15.818, 2.206, 21.496], [-16.689, -0.363, 21.496], [-17.591, 5.508, 21.496], [-18.462, 2.939, 21.496], [-19.332, 0.371, 21.496], [-20.202, -2.197, 21.496], [-21.105, 3.673, 21.496], [-21.975, 1.105, 21.496], [-22.846, -1.463, 21.496], [-24.618, 1.839, 21.496]]}, "structure_relaxed_by_DFT": {"cell_angstrom": [[-3.546, 6.604, 0.0], [-16.698, -6.604, 0.0], [0.0, 0.0, 26.996]], "elements": ["O", "O", "O", "O", "O", "O", "O", "O", "O", "Mg", "Mg", "Mg", "W", "W", "W", "O", "O", "O", "O", "O", "O", "W", "W", "W", "Mg", "Mg", "Mg", "O", "O", "O", "O", "O", "O", "O", "O", "O", "O", "O", "O", "O", "O", "O", "O", "O", "O", "Mg", "Mg", "Mg", "W", "W", "W", "O", "O", "O", "O", "O", "O", "W", "W", "W", "Mg", "Mg", "Mg", "O", "O", "O", "O", "O", "O", "O", "O", "O", "O", "O", "O", "O", "O", "O", "O", "O", "O", "Mg", "Mg", "Mg", "W", "W", "W", "O", "O", "O", "O", "O", "O", "W", "W", "W", "Mg", "Mg", "Mg", "O", "O", "O", "O", "O", "O", "O", "O", "O", "Pt", "Pt", "Pt", "Pt", "Pt", "Pt", "Pt", "Pt", "Pt", "Pt", "Pt", "Pt", "Pt", "Pt", "Pt", "Pt", "Pt", "Pt", "Pt", "Pt", "Pt", "Pt", "Pt", "Pt", "Pt", "Pt", "Pt", "Pt", "Pt", "Pt", "Pt", "Pt", "Pt", "Pt", "Pt", "Pt", "Pt", "Pt", "Pt", "Pt", "Pt", "Pt", "Pt", "Pt", "Pt", "Pt", "Pt", "Pt", "Pt", "Pt", "Pt", "Pt", "Pt", "Pt", "Pt", "Pt", "Pt", "Pt", "Pt", "Pt", "Pt", "Pt", "Pt", "Pt", "Pt", "Pt", "Pt", "Pt", "Pt", "Pt", "Pt", "Pt"], "positions_angstrom": [[-4.333, 5.964, 5.558], [-14.283, -0.64, 5.558], [-7.535, -0.64, 5.558], [-4.978, -0.761, 5.5], [-18.474, -0.761, 5.5], [-11.726, -0.761, 5.5], [-9.316, 1.388, 5.835], [-2.568, 1.388, 5.835], [-16.064, 1.388, 5.835], [-11.248, 1.281, 6.33], [-4.5, 1.281, 6.33], [-14.45, -5.323, 6.33], [-6.016, -1.809, 6.505], [-2.814, 4.795, 6.505], [-12.764, -1.809, 6.505], [-6.49, 1.796, 6.384], [-16.44, -4.808, 6.384], [-13.238, 1.796, 6.384], [-10.918, 3.505, 6.311], [-4.17, 3.505, 6.311], [-14.12, -3.099, 6.311], [-7.949, 0.702, 6.677], [-1.201, 0.702, 6.677], [-14.696, 0.702, 6.677], [-6.141, 3.83, 6.902], [-16.091, -2.774, 6.902], [-9.344, -2.774, 6.902], [-8.216, 3.82, 7.237], [-18.166, -2.784, 7.237], [-11.418, -2.784, 7.237], [-2.468, -0.82, 7.54], [-15.963, -0.82, 7.54], [-9.216, -0.82, 7.54], [-6.461, -0.695, 7.842], [-3.259, 5.909, 7.842], [-13.209, -0.695, 7.842], [-10.97, 1.098, 8.379], [-4.222, 1.098, 8.379], [-14.172, -5.506, 8.379], [-8.28, 1.204, 8.526], [-1.533, 1.204, 8.526], [-15.028, 1.204, 8.526], [-5.964, 3.157, 8.833], [-15.914, -3.447, 8.833], [-9.166, -3.447, 8.833], [-7.978, 3.1, 9.286], [-17.928, -3.504, 9.286], [-11.18, -3.504, 9.286], [-2.831, -0.259, 9.321], [-16.327, -0.259, 9.321], [-9.579, -0.259, 9.321], [-9.992, 3.527, 9.45], [-3.245, 3.527, 9.45], [-13.194, -3.077, 9.45], [-4.191, -1.393, 9.581], [-17.686, -1.393, 9.581], [-10.939, -1.393, 9.581], [-11.349, 2.382, 9.71], [-4.595, 2.384, 9.702], [-14.554, -4.218, 9.719], [-6.206, -1.008, 9.857], [-19.709, -0.975, 9.83], [-12.961, -0.995, 9.82], [-5.038, 5.569, 10.228], [-14.983, -1.022, 10.231], [-8.255, -1.037, 10.25], [-12.738, 0.925, 10.445], [-5.948, 0.9, 10.452], [-15.948, -5.656, 10.464], [-10.023, 1.033, 10.653], [-3.239, 1.038, 10.64], [-16.758, 1.04, 10.651], [-7.674, 2.842, 11.309], [-17.663, -3.7, 11.32], [-10.981, -3.719, 11.265], [-11.789, 2.937, 11.486], [-4.971, 2.927, 11.458], [-14.97, -3.632, 11.469], [-6.027, -1.796, 11.926], [-2.82, 4.944, 11.829], [-12.732, -1.644, 11.816], [-4.873, 4.839, 12.185], [-14.796, -1.739, 12.193], [-8.054, -1.757, 12.259], [-6.338, 1.431, 12.223], [-16.342, -5.13, 12.24], [-13.105, 1.432, 12.222], [-6.841, 5.242, 12.515], [-16.763, -1.332, 12.531], [-10.056, -1.359, 12.655], [-7.726, 0.306, 12.543], [-1.012, 0.33, 12.572], [-14.522, 0.353, 12.563], [-8.178, 3.992, 12.726], [-18.192, -2.497, 12.697], [-11.453, -2.609, 12.651], [-9.768, 0.703, 12.659], [-3.016, 0.769, 12.661], [-16.526, 0.787, 12.684], [-11.766, 0.707, 13.1], [-4.973, 0.688, 13.047], [-14.928, -5.808, 13.047], [-9.179, 2.464, 13.429], [-2.612, 2.674, 13.35], [-12.719, -3.802, 13.373], [-6.477, 2.832, 13.483], [-16.664, -3.788, 13.549], [-9.97, -3.838, 13.478], [-12.408, 8.314, 15.335], [-10.699, 4.915, 15.451], [-11.498, 2.369, 15.609], [-13.258, 5.743, 15.48], [-14.167, 3.21, 15.424], [-15.027, 0.53, 15.498], [-15.906, 6.378, 15.431], [-16.855, 3.823, 15.163], [-17.672, 1.108, 15.513], [-18.517, -1.477, 15.146], [-19.442, 4.599, 15.505], [-20.287, 1.904, 15.456], [-21.116, -0.642, 15.438], [-22.244, -3.068, 15.287], [-23.176, 2.715, 15.356], [-23.755, 0.126, 15.56], [-8.105, 4.339, 15.311], [-9.75, 7.43, 15.515], [-7.099, 2.57, 17.424], [-8.865, 5.853, 17.492], [-9.706, 3.302, 17.462], [-11.526, 6.648, 17.41], [-12.374, 4.046, 17.493], [-13.276, 1.431, 17.456], [-14.143, 7.318, 17.484], [-15.016, 4.722, 17.434], [-15.904, 2.192, 17.421], [-16.759, -0.414, 17.489], [-17.604, 5.406, 17.367], [-18.528, 2.893, 17.44], [-19.42, 0.307, 17.433], [-20.259, -2.251, 17.407], [-21.201, 3.644, 17.421], [-22.03, 1.092, 17.435], [-22.882, -1.525, 17.459], [-24.692, 1.844, 17.443], [-12.368, 8.241, 19.447], [-10.595, 4.939, 19.447], [-11.466, 2.371, 19.447], [-13.239, 5.673, 19.447], [-14.109, 3.105, 19.447], [-14.979, 0.536, 19.447], [-15.882, 6.407, 19.447], [-16.752, 3.838, 19.447], [-17.623, 1.27, 19.447], [-18.493, -1.298, 19.447], [-19.395, 4.572, 19.447], [-20.266, 2.004, 19.447], [-21.136, -0.564, 19.447], [-22.006, -3.132, 19.447], [-22.909, 2.738, 19.447], [-23.779, 0.17, 19.447], [-7.952, 4.205, 19.447], [-9.725, 7.507, 19.447], [-7.066, 2.554, 21.41], [-8.838, 5.856, 21.41], [-9.709, 3.288, 21.41], [-11.482, 6.59, 21.41], [-12.352, 4.022, 21.41], [-13.222, 1.454, 21.41], [-14.125, 7.324, 21.41], [-14.995, 4.756, 21.41], [-15.866, 2.188, 21.41], [-16.736, -0.381, 21.41], [-17.639, 5.49, 21.41], [-18.509, 2.921, 21.41], [-19.379, 0.353, 21.41], [-20.25, -2.215, 21.41], [-21.152, 3.655, 21.41], [-22.022, 1.087, 21.41], [-22.893, -1.481, 21.41], [-24.666, 1.821, 21.41]]}, "run_times": ["search of a film's placings with PET-MAD (180 atoms): 224 s on 16 vCPUs (AMD EPYC).", "r²SCAN+rVV10 relaxation of a slab, 5 runs (72 to 180 atoms): 86 to 1,369 s each on 16 vCPUs (AMD EPYC, Intel Xeon).", "r²SCAN+rVV10 levels of a slab (180 atoms): 271 s on 16 vCPUs (AMD EPYC)."]}